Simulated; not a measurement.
{"material": "amorphous Nb₀.₈Sr₀.₂O₁.₆N₀.₄ on GaN", "family": "amorphous insulators on GaN and silicon carbide", "design": {"channel": "GaN", "host": "Nb", "guest": "Sr", "share": 0.2, "nitrogen": 0.2}, "what": "one periodic stack of amorphous Nb₀.₈Sr₀.₂O₁.₆N₀.₄ and GaN(0001), with two interfaces", "formula": "Ga120Nb28Sr7H18N136O62", "method": "Quenched from the melt with the learned potential PET-MAD, and partly relaxed in r²SCAN with the channel's inner planes held. The barriers use this stack's line-up, HSE06 edges for the channel, and dielectric-dependent PBE0 edges for the vibrating glass. The channel is two mirrored halves, whose backs are capped with hydrogen and face each other across a gap.", "check_against_measurements": {"summary": "Barriers for holes were compared with 18 photoemission values from three groups, mostly of simple oxides on GaN. A change of insulator within one group's values was 0.63 eV off, against 1.03 eV for predicting no change, but among the metal oxides alone it was hardly better than predicting no change. Barriers for electrons failed the same check (1.6 eV off, no better than no change), and oxynitrides, the interface's own dipole and the other properties are unchecked.", "properties": {"barrier for holes": {"bar": "missed, with an error in a change of 0.63 eV, where 0.5 was allowed and predicting no change gives 1.03", "least_change_taken_as_resolved": "0.65 eV"}}, "failed": {"barrier for electrons": "an error in a change of 1.63 eV, against a bar of 0.50 and 1.60 for predicting no change"}}, "known_limit": "Against 12 measured cases on GaN and SiC, ten of this method's conduction edges were within about 0.8 eV, as often high as low. MgO's was about 3 eV too low, and that of an oxide of Al and Ti 1.5 eV too high. So a change in the barrier for electrons between insulators was no better than predicting none.", "caveats": ["By our own rule, a cell is partly crystallised if its cations' strongest Bragg peak is over half a perfect crystal's. Glassy ones have 0.15 to 0.4 of it, and some lie between.", "The hybrid's gaps of these glasses can miss those of real films by about 2 eV either way. Silica's is 9.9 eV against a measured 8.9 (Afanas'ev and Stesmans, 2000), and MgO's barriers on GaN are 2.3 eV for holes and 0.1 for electrons, against a measured 1.2 and 2.8 (Supardan and colleagues, 2019)."], "quench_ps": 13.8, "partly_crystallised": false, "strongest_bragg_peak_of_the_cations": 0.336, "barriers_ev": {"electrons": 0.404, "holes": 0.517}, "r2scan_gap_at_one_k_point_ev": 2.416, "largest_force_left_ev_angstrom": 0.083, "structure_from_learned_potential": {"lattice_angstrom": [[9.567, 5.524, 0.0], [-9.567, 5.524, 0.0], [0.0, 0.0, 49.381]], "sites_fractional": [["Ga", 0.9959, 0.4935, 0.5688], ["Ga", 0.1569, 0.8226, 0.569], ["Ga", 0.9938, 0.9954, 0.5679], ["Ga", 0.1631, 0.3308, 0.5672], ["Ga", 0.3315, 0.6629, 0.5679], ["Ga", 0.3287, 0.1634, 0.5671], ["Ga", 0.4963, 0.4952, 0.5684], ["Ga", 0.6645, 0.8297, 0.5713], ["Ga", 0.498, 0.9951, 0.5675], ["Ga", 0.6646, 0.3303, 0.5659], ["Ga", 0.8294, 0.6623, 0.5678], ["Ga", 0.8289, 0.1623, 0.5665], ["N", 0.1639, 0.6616, 0.5554], ["N", 0.3271, 0.9927, 0.5559], ["N", 0.1617, 0.1621, 0.5552], ["N", 0.33, 0.4945, 0.555], ["N", 0.4998, 0.8306, 0.5556], ["N", 0.4952, 0.3283, 0.5547], ["N", 0.6635, 0.6639, 0.5555], ["N", 0.8274, 0.9941, 0.5551], ["N", 0.6625, 0.1621, 0.5547], ["N", 0.8323, 0.4978, 0.5544], ["N", 0.9958, 0.8303, 0.5556], ["N", 0.9964, 0.3294, 0.5546], ["Ga", 0.1665, 0.6661, 0.5159], ["Ga", 0.3324, 0.9986, 0.5159], ["Ga", 0.1658, 0.166, 0.5155], ["Ga", 0.3332, 0.4994, 0.5156], ["Ga", 0.5008, 0.8329, 0.516], ["Ga", 0.4993, 0.3332, 0.5153], ["Ga", 0.6663, 0.6669, 0.5161], ["Ga", 0.8318, 0.9982, 0.5157], ["Ga", 0.6661, 0.166, 0.5151], ["Ga", 0.834, 0.5004, 0.5153], ["Ga", 0.9996, 0.833, 0.5157], ["Ga", 0.9997, 0.3335, 0.5154], ["N", 0.0, 0.5, 0.5026], ["N", 0.1667, 0.8333, 0.5026], ["N", 0.0, 0.0, 0.5026], ["N", 0.1667, 0.3333, 0.5026], ["N", 0.3333, 0.6667, 0.5026], ["N", 0.3333, 0.1667, 0.5026], ["N", 0.5, 0.5, 0.5026], ["N", 0.6667, 0.8333, 0.5026], ["N", 0.5, 0.0, 0.5026], ["N", 0.6667, 0.3333, 0.5026], ["N", 0.8333, 0.6667, 0.5026], ["N", 0.8333, 0.1667, 0.5026], ["Ga", 0.0, 0.5, 0.463], ["Ga", 0.1667, 0.8333, 0.463], ["Ga", 0.0, 0.0, 0.463], ["Ga", 0.1667, 0.3333, 0.463], ["Ga", 0.3333, 0.6667, 0.463], ["Ga", 0.3333, 0.1667, 0.463], ["Ga", 0.5, 0.5, 0.463], ["Ga", 0.6667, 0.8333, 0.463], ["Ga", 0.5, 0.0, 0.463], ["Ga", 0.6667, 0.3333, 0.463], ["Ga", 0.8333, 0.6667, 0.463], ["Ga", 0.8333, 0.1667, 0.463], ["N", 0.1667, 0.6667, 0.45], ["N", 0.3333, 1.0, 0.45], ["N", 0.1667, 0.1667, 0.45], ["N", 0.3333, 0.5, 0.45], ["N", 0.5, 0.8333, 0.45], ["N", 0.5, 0.3333, 0.45], ["N", 0.6667, 0.6667, 0.45], ["N", 0.8333, 1.0, 0.45], ["N", 0.6667, 0.1667, 0.45], ["N", 0.8333, 0.5, 0.45], ["N", 0.0, 0.8333, 0.45], ["N", 1.0, 0.3333, 0.45], ["Ga", 0.1667, 0.6667, 0.4104], ["Ga", 0.3333, 1.0, 0.4104], ["Ga", 0.1667, 0.1667, 0.4104], ["Ga", 0.3333, 0.5, 0.4104], ["Ga", 0.5, 0.8333, 0.4104], ["Ga", 0.5, 0.3333, 0.4104], ["Ga", 0.6667, 0.6667, 0.4104], ["Ga", 0.8333, 1.0, 0.4104], ["Ga", 0.6667, 0.1667, 0.4104], ["Ga", 0.8333, 0.5, 0.4104], ["Ga", 0.0, 0.8333, 0.4104], ["Ga", 1.0, 0.3333, 0.4104], ["N", 0.0, 0.5, 0.3974], ["N", 0.1667, 0.8333, 0.3974], ["N", 0.0, 0.0, 0.3974], ["N", 0.1667, 0.3333, 0.3974], ["N", 0.3333, 0.6667, 0.3974], ["N", 0.3333, 0.1667, 0.3974], ["N", 0.5, 0.5, 0.3974], ["N", 0.6667, 0.8333, 0.3974], ["N", 0.5, 0.0, 0.3974], ["N", 0.6667, 0.3333, 0.3974], ["N", 0.8333, 0.6667, 0.3974], ["N", 0.8333, 0.1667, 0.3974], ["Ga", 0.0, 0.5, 0.3578], ["Ga", 0.1667, 0.8333, 0.3578], ["Ga", 0.0, 0.0, 0.3578], ["Ga", 0.1667, 0.3333, 0.3578], ["Ga", 0.3333, 0.6667, 0.3578], ["Ga", 0.3333, 0.1667, 0.3578], ["Ga", 0.5, 0.5, 0.3578], ["Ga", 0.6667, 0.8333, 0.3578], ["Ga", 0.5, 0.0, 0.3578], ["Ga", 0.6667, 0.3333, 0.3578], ["Ga", 0.8333, 0.6667, 0.3578], ["Ga", 0.8333, 0.1667, 0.3578], ["N", 0.1667, 0.6667, 0.3448], ["N", 0.3333, 1.0, 0.3448], ["N", 0.1667, 0.1667, 0.3448], ["N", 0.3333, 0.5, 0.3448], ["N", 0.5, 0.8333, 0.3448], ["N", 0.5, 0.3333, 0.3448], ["N", 0.6667, 0.6667, 0.3448], ["N", 0.8333, 1.0, 0.3448], ["N", 0.6667, 0.1667, 0.3448], ["N", 0.8333, 0.5, 0.3448], ["N", 0.0, 0.8333, 0.3448], ["N", 1.0, 0.3333, 0.3448], ["H", 0.3333, 1.0, 0.3242], ["H", 0.1667, 0.1667, 0.3242], ["H", 0.3333, 0.5, 0.3242], ["H", 0.5, 0.8333, 0.3242], ["H", 0.6667, 0.6667, 0.3242], ["H", 0.6667, 0.1667, 0.3242], ["H", 0.8333, 0.5, 0.3242], ["H", 0.0, 0.8333, 0.3242], ["H", 1.0, 0.3333, 0.3242], ["Ga", 0.0022, 0.501, 0.0007], ["Ga", 0.1685, 0.8341, 0.0013], ["Ga", 0.0023, 0.0012, 0.0008], ["Ga", 0.1675, 0.3331, 0.9986], ["Ga", 0.3391, 0.6707, 0.9999], ["Ga", 0.3338, 0.1686, 0.0006], ["Ga", 0.5042, 0.5036, 0.9994], ["Ga", 0.6703, 0.8375, 0.001], ["Ga", 0.5048, 0.0043, 0.9989], ["Ga", 0.6697, 0.3337, 0.9997], ["Ga", 0.8357, 0.6704, 0.9999], ["Ga", 0.835, 0.1666, 0.0011], ["N", 0.1703, 0.6675, 0.0127], ["N", 0.3364, 0.0021, 0.0124], ["N", 0.1673, 0.1691, 0.0134], ["N", 0.3346, 0.4999, 0.0117], ["N", 0.503, 0.8374, 0.0134], ["N", 0.5033, 0.3361, 0.0122], ["N", 0.6693, 0.6692, 0.0131], ["N", 0.8366, 0.0019, 0.0139], ["N", 0.6695, 0.1686, 0.0135], ["N", 0.8349, 0.5029, 0.0122], ["N", 0.0014, 0.8339, 0.0138], ["N", 0.0029, 0.334, 0.0131], ["Ga", 0.1674, 0.6667, 0.0525], ["Ga", 0.3343, 0.0005, 0.0524], ["Ga", 0.1665, 0.1673, 0.0526], ["Ga", 0.3333, 0.4998, 0.052], ["Ga", 0.5006, 0.8343, 0.0526], ["Ga", 0.5007, 0.334, 0.0522], ["Ga", 0.6672, 0.6671, 0.0526], ["Ga", 0.8338, 0.0002, 0.053], ["Ga", 0.6669, 0.1666, 0.0526], ["Ga", 0.8334, 0.5004, 0.0523], ["Ga", 0.9998, 0.8334, 0.0529], ["Ga", 0.0008, 0.333, 0.0525], ["N", 0.0, 0.5, 0.0656], ["N", 0.1667, 0.8333, 0.0656], ["N", 0.0, 0.0, 0.0656], ["N", 0.1667, 0.3333, 0.0656], ["N", 0.3333, 0.6667, 0.0656], ["N", 0.3333, 0.1667, 0.0656], ["N", 0.5, 0.5, 0.0656], ["N", 0.6667, 0.8333, 0.0656], ["N", 0.5, 0.0, 0.0656], ["N", 0.6667, 0.3333, 0.0656], ["N", 0.8333, 0.6667, 0.0656], ["N", 0.8333, 0.1667, 0.0656], ["Ga", 0.0, 0.5, 0.1052], ["Ga", 0.1667, 0.8333, 0.1052], ["Ga", 0.0, 0.0, 0.1052], ["Ga", 0.1667, 0.3333, 0.1052], ["Ga", 0.3333, 0.6667, 0.1052], ["Ga", 0.3333, 0.1667, 0.1052], ["Ga", 0.5, 0.5, 0.1052], ["Ga", 0.6667, 0.8333, 0.1052], ["Ga", 0.5, 0.0, 0.1052], ["Ga", 0.6667, 0.3333, 0.1052], ["Ga", 0.8333, 0.6667, 0.1052], ["Ga", 0.8333, 0.1667, 0.1052], ["N", 0.1667, 0.6667, 0.1182], ["N", 0.3333, 1.0, 0.1182], ["N", 0.1667, 0.1667, 0.1182], ["N", 0.3333, 0.5, 0.1182], ["N", 0.5, 0.8333, 0.1182], ["N", 0.5, 0.3333, 0.1182], ["N", 0.6667, 0.6667, 0.1182], ["N", 0.8333, 1.0, 0.1182], ["N", 0.6667, 0.1667, 0.1182], ["N", 0.8333, 0.5, 0.1182], ["N", 0.0, 0.8333, 0.1182], ["N", 1.0, 0.3333, 0.1182], ["Ga", 0.1667, 0.6667, 0.1578], ["Ga", 0.3333, 1.0, 0.1578], ["Ga", 0.1667, 0.1667, 0.1578], ["Ga", 0.3333, 0.5, 0.1578], ["Ga", 0.5, 0.8333, 0.1578], ["Ga", 0.5, 0.3333, 0.1578], ["Ga", 0.6667, 0.6667, 0.1578], ["Ga", 0.8333, 1.0, 0.1578], ["Ga", 0.6667, 0.1667, 0.1578], ["Ga", 0.8333, 0.5, 0.1578], ["Ga", 0.0, 0.8333, 0.1578], ["Ga", 1.0, 0.3333, 0.1578], ["N", 0.0, 0.5, 0.1707], ["N", 0.1667, 0.8333, 0.1707], ["N", 0.0, 0.0, 0.1707], ["N", 0.1667, 0.3333, 0.1707], ["N", 0.3333, 0.6667, 0.1707], ["N", 0.3333, 0.1667, 0.1707], ["N", 0.5, 0.5, 0.1707], ["N", 0.6667, 0.8333, 0.1707], ["N", 0.5, 0.0, 0.1707], ["N", 0.6667, 0.3333, 0.1707], ["N", 0.8333, 0.6667, 0.1707], ["N", 0.8333, 0.1667, 0.1707], ["Ga", 0.0, 0.5, 0.2104], ["Ga", 0.1667, 0.8333, 0.2104], ["Ga", 0.0, 0.0, 0.2104], ["Ga", 0.1667, 0.3333, 0.2104], ["Ga", 0.3333, 0.6667, 0.2104], ["Ga", 0.3333, 0.1667, 0.2104], ["Ga", 0.5, 0.5, 0.2104], ["Ga", 0.6667, 0.8333, 0.2104], ["Ga", 0.5, 0.0, 0.2104], ["Ga", 0.6667, 0.3333, 0.2104], ["Ga", 0.8333, 0.6667, 0.2104], ["Ga", 0.8333, 0.1667, 0.2104], ["N", 0.1667, 0.6667, 0.2233], ["N", 0.3333, 1.0, 0.2233], ["N", 0.1667, 0.1667, 0.2233], ["N", 0.3333, 0.5, 0.2233], ["N", 0.5, 0.8333, 0.2233], ["N", 0.5, 0.3333, 0.2233], ["N", 0.6667, 0.6667, 0.2233], ["N", 0.8333, 1.0, 0.2233], ["N", 0.6667, 0.1667, 0.2233], ["N", 0.8333, 0.5, 0.2233], ["N", 0.0, 0.8333, 0.2233], ["N", 1.0, 0.3333, 0.2233], ["H", 0.3333, 1.0, 0.244], ["H", 0.1667, 0.1667, 0.244], ["H", 0.3333, 0.5, 0.244], ["H", 0.5, 0.8333, 0.244], ["H", 0.6667, 0.6667, 0.244], ["H", 0.6667, 0.1667, 0.244], ["H", 0.8333, 0.5, 0.244], ["H", 0.0, 0.8333, 0.244], ["H", 1.0, 0.3333, 0.244], ["Nb", 0.5185, 0.0583, 0.7807], ["O", 0.4875, 0.0041, 0.6058], ["O", 0.8864, 0.0518, 0.7733], ["O", 0.8334, 0.6496, 0.6059], ["O", 0.3309, 0.9699, 0.7842], ["Nb", 0.0299, 0.2338, 0.6851], ["Nb", 0.6453, 0.1809, 0.9363], ["O", 0.0026, 0.4791, 0.9638], ["O", 0.3302, 0.5752, 0.7081], ["O", 0.3106, 0.1112, 0.8464], ["O", 0.5337, 0.5351, 0.9622], ["O", 0.5618, 0.7136, 0.9195], ["Nb", 0.9906, 0.3459, 0.9396], ["O", 0.1566, 0.0058, 0.9196], ["O", 0.5486, 0.899, 0.7754], ["O", 0.7074, 0.7528, 0.7802], ["Sr", 0.3082, 0.9567, 0.8855], ["O", 0.1497, 0.6512, 0.6561], ["O", 0.001, 0.736, 0.9095], ["O", 0.8464, 0.5754, 0.6525], ["O", 0.7248, 0.8957, 0.8273], ["O", 0.0687, 0.1252, 0.6552], ["O", 0.9697, 0.0018, 0.6061], ["O", 0.3721, 0.6961, 0.963], ["N", 0.7287, 0.4902, 0.762], ["Nb", 0.3178, 0.9852, 0.6194], ["O", 0.3206, 0.5177, 0.8116], ["O", 0.1108, 0.3909, 0.8577], ["O", 0.1593, 0.3278, 0.9596], ["N", 0.994, 0.4967, 0.6069], ["O", 0.6265, 0.6102, 0.6521], ["Nb", 0.6514, 0.1611, 0.8418], ["Nb", 0.199, 0.1829, 0.9368], ["Nb", 0.6621, 0.486, 0.623], ["O", 0.0014, 0.1609, 0.9214], ["Nb", 0.6157, 0.5527, 0.7775], ["O", 0.5519, 0.4606, 0.8101], ["Nb", 0.5024, 0.8527, 0.941], ["O", 0.3467, 0.0347, 0.654], ["N", 0.6505, 0.5109, 0.911], ["Nb", 0.5124, 0.3426, 0.8956], ["N", 0.1448, 0.817, 0.6087], ["Nb", 0.6962, 0.5294, 0.6836], ["N", 0.9954, 0.9935, 0.9622], ["N", 0.1839, 0.307, 0.7469], ["Nb", 0.8487, 0.006, 0.939], ["O", 0.0894, 0.8192, 0.8532], ["O", 0.6844, 0.0051, 0.9209], ["Nb", 0.3489, 0.4281, 0.7206], ["Nb", 0.9897, 0.2333, 0.7567], ["Nb", 0.2696, 0.5887, 0.6702], ["N", 0.5211, 0.013, 0.9605], ["Nb", 0.6709, 0.6462, 0.9367], ["O", 0.6913, 0.0999, 0.8064], ["Nb", 0.7375, 0.3527, 0.7415], ["O", 0.7982, 0.7019, 0.6951], ["O", 0.3145, 0.1424, 0.6052], ["N", 0.5908, 0.2969, 0.8592], ["O", 0.0792, 0.4163, 0.6862], ["N", 0.5177, 0.1894, 0.9121], ["Nb", 0.7152, 0.9246, 0.7923], ["O", 0.824, 0.2183, 0.8585], ["Nb", 0.0166, 0.6341, 0.6284], ["O", 0.8356, 0.8452, 0.9211], ["Nb", 0.299, 0.4831, 0.8492], ["O", 0.3545, 0.6502, 0.6042], ["Nb", 0.02, 0.8485, 0.942], ["O", 0.798, 0.7291, 0.8653], ["O", 0.9409, 0.1533, 0.7172], ["O", 0.829, 0.1574, 0.6043], ["O", 0.1355, 0.3023, 0.605], ["O", 0.5353, 0.0011, 0.8582], ["Sr", 0.6754, 0.1846, 0.6378], ["O", 0.6688, 0.3403, 0.6032], ["N", 0.8304, 0.293, 0.9145], ["O", 0.8385, 0.6892, 0.9613], ["O", 0.4025, 0.3917, 0.8593], ["O", 0.1378, 0.8237, 0.9641], ["N", 0.0944, 0.4521, 0.9095], ["O", 0.9127, 0.5133, 0.868], ["O", 0.3928, 0.8277, 0.9122], ["Sr", 0.1569, 0.9723, 0.8123], ["N", 0.6525, 0.8084, 0.6098], ["Sr", 0.329, 0.5301, 0.9249], ["O", 0.2916, 0.4686, 0.6496], ["Nb", 0.9505, 0.3785, 0.8821], ["O", 0.6842, 0.8554, 0.9635], ["N", 0.4398, 0.4825, 0.7582], ["Nb", 0.4995, 0.663, 0.626], ["O", 0.2848, 0.2322, 0.8009], ["O", 0.3123, 0.1815, 0.9642], ["N", 0.5097, 0.4934, 0.6068], ["O", 0.5384, 0.1952, 0.8105], ["O", 0.5103, 0.4488, 0.7023], ["Nb", 0.985, 0.1632, 0.6226], ["Nb", 0.9365, 0.6983, 0.8734], ["O", 0.4445, 0.7368, 0.659], ["Sr", 0.6362, 0.839, 0.8742], ["N", 0.5842, 0.1787, 0.7503], ["Nb", 0.2712, 0.3711, 0.7837], ["O", 0.2254, 0.2801, 0.6955], ["O", 0.903, 0.3405, 0.7503], ["O", 0.8861, 0.1862, 0.6562], ["O", 0.3887, 0.6412, 0.8678], ["N", 0.3314, 0.3057, 0.9123], ["O", 0.6738, 0.3116, 0.9627], ["Nb", 0.4551, 0.279, 0.8336], ["O", 0.8446, 0.162, 0.9631], ["Sr", 0.3355, 0.2677, 0.6515], ["Sr", 0.8528, 0.8246, 0.6446], ["O", 0.0739, 0.3136, 0.7907], ["O", 0.7425, 0.4076, 0.7046], ["O", 0.5943, 0.3574, 0.6533]]}, "structure_after_r2scan": {"lattice_angstrom": [[9.567, 5.524, 0.0], [-9.567, 5.524, 0.0], [0.0, 0.0, 49.381]], "sites_fractional": [["Ga", 0.9969, 0.4959, 0.5692], ["Ga", 0.1587, 0.8249, 0.5693], ["Ga", 0.9947, 0.9976, 0.5683], ["Ga", 0.1642, 0.3327, 0.5673], ["Ga", 0.3328, 0.6642, 0.5681], ["Ga", 0.3294, 0.1654, 0.5673], ["Ga", 0.4979, 0.4971, 0.5686], ["Ga", 0.6653, 0.831, 0.5712], ["Ga", 0.4993, 0.9974, 0.5677], ["Ga", 0.6654, 0.3327, 0.5663], ["Ga", 0.8305, 0.6646, 0.5677], ["Ga", 0.8304, 0.1643, 0.5671], ["N", 0.165, 0.6633, 0.5556], ["N", 0.3286, 0.9951, 0.556], ["N", 0.1624, 0.1638, 0.5553], ["N", 0.3314, 0.4962, 0.555], ["N", 0.5005, 0.8326, 0.5557], ["N", 0.4962, 0.3298, 0.5548], ["N", 0.6646, 0.6656, 0.5553], ["N", 0.8286, 0.9962, 0.5553], ["N", 0.6642, 0.1647, 0.555], ["N", 0.833, 0.4996, 0.5545], ["N", 0.9973, 0.8327, 0.5557], ["N", 0.9975, 0.3316, 0.5548], ["Ga", 0.1665, 0.6662, 0.5161], ["Ga", 0.3324, 0.9988, 0.516], ["Ga", 0.1658, 0.1662, 0.5156], ["Ga", 0.3334, 0.4996, 0.5157], ["Ga", 0.5009, 0.8332, 0.5161], ["Ga", 0.4994, 0.3334, 0.5154], ["Ga", 0.6665, 0.6672, 0.5161], ["Ga", 0.832, 0.9985, 0.5159], ["Ga", 0.6664, 0.1663, 0.5154], ["Ga", 0.8341, 0.5006, 0.5155], ["Ga", 0.9998, 0.8334, 0.5159], ["Ga", 0.9998, 0.3337, 0.5156], ["N", 0.0, 0.5, 0.5026], ["N", 0.1667, 0.8333, 0.5026], ["N", 0.0, 0.0, 0.5026], ["N", 0.1667, 0.3333, 0.5026], ["N", 0.3333, 0.6667, 0.5026], ["N", 0.3333, 0.1667, 0.5026], ["N", 0.5, 0.5, 0.5026], ["N", 0.6667, 0.8333, 0.5026], ["N", 0.5, 0.0, 0.5026], ["N", 0.6667, 0.3333, 0.5026], ["N", 0.8333, 0.6667, 0.5026], ["N", 0.8333, 0.1667, 0.5026], ["Ga", 0.0, 0.5, 0.463], ["Ga", 0.1667, 0.8333, 0.463], ["Ga", 0.0, 0.0, 0.463], ["Ga", 0.1667, 0.3333, 0.463], ["Ga", 0.3333, 0.6667, 0.463], ["Ga", 0.3333, 0.1667, 0.463], ["Ga", 0.5, 0.5, 0.463], ["Ga", 0.6667, 0.8333, 0.463], ["Ga", 0.5, 0.0, 0.463], ["Ga", 0.6667, 0.3333, 0.463], ["Ga", 0.8333, 0.6667, 0.463], ["Ga", 0.8333, 0.1667, 0.463], ["N", 0.1667, 0.6667, 0.45], ["N", 0.3333, 1.0, 0.45], ["N", 0.1667, 0.1667, 0.45], ["N", 0.3333, 0.5, 0.45], ["N", 0.5, 0.8333, 0.45], ["N", 0.5, 0.3333, 0.45], ["N", 0.6667, 0.6667, 0.45], ["N", 0.8333, 1.0, 0.45], ["N", 0.6667, 0.1667, 0.45], ["N", 0.8333, 0.5, 0.45], ["N", 0.0, 0.8333, 0.45], ["N", 1.0, 0.3333, 0.45], ["Ga", 0.1667, 0.6667, 0.4104], ["Ga", 0.3333, 1.0, 0.4104], ["Ga", 0.1667, 0.1667, 0.4104], ["Ga", 0.3333, 0.5, 0.4104], ["Ga", 0.5, 0.8333, 0.4104], ["Ga", 0.5, 0.3333, 0.4104], ["Ga", 0.6667, 0.6667, 0.4104], ["Ga", 0.8333, 1.0, 0.4104], ["Ga", 0.6667, 0.1667, 0.4104], ["Ga", 0.8333, 0.5, 0.4104], ["Ga", 0.0, 0.8333, 0.4104], ["Ga", 1.0, 0.3333, 0.4104], ["N", 0.0, 0.5, 0.3974], ["N", 0.1667, 0.8333, 0.3974], ["N", 0.0, 0.0, 0.3974], ["N", 0.1667, 0.3333, 0.3974], ["N", 0.3333, 0.6667, 0.3974], ["N", 0.3333, 0.1667, 0.3974], ["N", 0.5, 0.5, 0.3974], ["N", 0.6667, 0.8333, 0.3974], ["N", 0.5, 0.0, 0.3974], ["N", 0.6667, 0.3333, 0.3974], ["N", 0.8333, 0.6667, 0.3974], ["N", 0.8333, 0.1667, 0.3974], ["Ga", 0.0, 0.5, 0.3578], ["Ga", 0.1667, 0.8333, 0.3578], ["Ga", 0.0, 0.0, 0.3578], ["Ga", 0.1667, 0.3333, 0.3578], ["Ga", 0.3333, 0.6667, 0.3578], ["Ga", 0.3333, 0.1667, 0.3578], ["Ga", 0.5, 0.5, 0.3578], ["Ga", 0.6667, 0.8333, 0.3578], ["Ga", 0.5, 0.0, 0.3578], ["Ga", 0.6667, 0.3333, 0.3578], ["Ga", 0.8333, 0.6667, 0.3578], ["Ga", 0.8333, 0.1667, 0.3578], ["N", 0.1667, 0.6667, 0.3448], ["N", 0.3333, 1.0, 0.3448], ["N", 0.1667, 0.1667, 0.3448], ["N", 0.3333, 0.5, 0.3448], ["N", 0.5, 0.8333, 0.3448], ["N", 0.5, 0.3333, 0.3448], ["N", 0.6667, 0.6667, 0.3448], ["N", 0.8333, 1.0, 0.3448], ["N", 0.6667, 0.1667, 0.3448], ["N", 0.8333, 0.5, 0.3448], ["N", 0.0, 0.8333, 0.3448], ["N", 1.0, 0.3333, 0.3448], ["H", 0.3333, 1.0, 0.3242], ["H", 0.1667, 0.1667, 0.3242], ["H", 0.3333, 0.5, 0.3242], ["H", 0.5, 0.8333, 0.3242], ["H", 0.6667, 0.6667, 0.3242], ["H", 0.6667, 0.1667, 0.3242], ["H", 0.8333, 0.5, 0.3242], ["H", 0.0, 0.8333, 0.3242], ["H", 1.0, 0.3333, 0.3242], ["Ga", 0.0025, 0.5013, 0.0005], ["Ga", 0.1685, 0.8348, 0.0011], ["Ga", 0.0027, 0.0021, 0.0006], ["Ga", 0.1677, 0.3342, 0.9985], ["Ga", 0.3397, 0.671, 0.9996], ["Ga", 0.3339, 0.1698, 0.0005], ["Ga", 0.5051, 0.5044, 0.9994], ["Ga", 0.6709, 0.8382, 0.001], ["Ga", 0.5048, 0.0047, 0.9993], ["Ga", 0.6699, 0.3342, 0.0001], ["Ga", 0.8362, 0.671, 0.9996], ["Ga", 0.8355, 0.1675, 0.001], ["N", 0.171, 0.6683, 0.0125], ["N", 0.3362, 0.003, 0.0124], ["N", 0.1678, 0.1705, 0.0134], ["N", 0.3355, 0.5007, 0.0116], ["N", 0.5034, 0.8374, 0.0134], ["N", 0.5036, 0.3368, 0.0124], ["N", 0.6703, 0.6702, 0.0131], ["N", 0.837, 0.0029, 0.0139], ["N", 0.67, 0.1691, 0.0136], ["N", 0.8357, 0.5037, 0.0122], ["N", 0.0017, 0.8345, 0.0137], ["N", 0.0034, 0.3348, 0.0131], ["Ga", 0.1675, 0.6668, 0.0524], ["Ga", 0.3342, 0.0006, 0.0523], ["Ga", 0.1664, 0.1675, 0.0525], ["Ga", 0.3333, 0.4997, 0.0519], ["Ga", 0.5005, 0.8342, 0.0525], ["Ga", 0.5006, 0.3341, 0.0522], ["Ga", 0.6673, 0.6672, 0.0525], ["Ga", 0.8339, 0.0004, 0.0529], ["Ga", 0.6669, 0.1666, 0.0527], ["Ga", 0.8335, 0.5007, 0.0522], ["Ga", 0.9997, 0.8334, 0.0528], ["Ga", 0.0008, 0.3332, 0.0524], ["N", 0.0, 0.5, 0.0656], ["N", 0.1667, 0.8333, 0.0656], ["N", 0.0, 0.0, 0.0656], ["N", 0.1667, 0.3333, 0.0656], ["N", 0.3333, 0.6667, 0.0656], ["N", 0.3333, 0.1667, 0.0656], ["N", 0.5, 0.5, 0.0656], ["N", 0.6667, 0.8333, 0.0656], ["N", 0.5, 0.0, 0.0656], ["N", 0.6667, 0.3333, 0.0656], ["N", 0.8333, 0.6667, 0.0656], ["N", 0.8333, 0.1667, 0.0656], ["Ga", 0.0, 0.5, 0.1052], ["Ga", 0.1667, 0.8333, 0.1052], ["Ga", 0.0, 0.0, 0.1052], ["Ga", 0.1667, 0.3333, 0.1052], ["Ga", 0.3333, 0.6667, 0.1052], ["Ga", 0.3333, 0.1667, 0.1052], ["Ga", 0.5, 0.5, 0.1052], ["Ga", 0.6667, 0.8333, 0.1052], ["Ga", 0.5, 0.0, 0.1052], ["Ga", 0.6667, 0.3333, 0.1052], ["Ga", 0.8333, 0.6667, 0.1052], ["Ga", 0.8333, 0.1667, 0.1052], ["N", 0.1667, 0.6667, 0.1182], ["N", 0.3333, 1.0, 0.1182], ["N", 0.1667, 0.1667, 0.1182], ["N", 0.3333, 0.5, 0.1182], ["N", 0.5, 0.8333, 0.1182], ["N", 0.5, 0.3333, 0.1182], ["N", 0.6667, 0.6667, 0.1182], ["N", 0.8333, 1.0, 0.1182], ["N", 0.6667, 0.1667, 0.1182], ["N", 0.8333, 0.5, 0.1182], ["N", 0.0, 0.8333, 0.1182], ["N", 1.0, 0.3333, 0.1182], ["Ga", 0.1667, 0.6667, 0.1578], ["Ga", 0.3333, 1.0, 0.1578], ["Ga", 0.1667, 0.1667, 0.1578], ["Ga", 0.3333, 0.5, 0.1578], ["Ga", 0.5, 0.8333, 0.1578], ["Ga", 0.5, 0.3333, 0.1578], ["Ga", 0.6667, 0.6667, 0.1578], ["Ga", 0.8333, 1.0, 0.1578], ["Ga", 0.6667, 0.1667, 0.1578], ["Ga", 0.8333, 0.5, 0.1578], ["Ga", 0.0, 0.8333, 0.1578], ["Ga", 1.0, 0.3333, 0.1578], ["N", 0.0, 0.5, 0.1707], ["N", 0.1667, 0.8333, 0.1707], ["N", 0.0, 0.0, 0.1707], ["N", 0.1667, 0.3333, 0.1707], ["N", 0.3333, 0.6667, 0.1707], ["N", 0.3333, 0.1667, 0.1707], ["N", 0.5, 0.5, 0.1707], ["N", 0.6667, 0.8333, 0.1707], ["N", 0.5, 0.0, 0.1707], ["N", 0.6667, 0.3333, 0.1707], ["N", 0.8333, 0.6667, 0.1707], ["N", 0.8333, 0.1667, 0.1707], ["Ga", 0.0, 0.5, 0.2104], ["Ga", 0.1667, 0.8333, 0.2104], ["Ga", 0.0, 0.0, 0.2104], ["Ga", 0.1667, 0.3333, 0.2104], ["Ga", 0.3333, 0.6667, 0.2104], ["Ga", 0.3333, 0.1667, 0.2104], ["Ga", 0.5, 0.5, 0.2104], ["Ga", 0.6667, 0.8333, 0.2104], ["Ga", 0.5, 0.0, 0.2104], ["Ga", 0.6667, 0.3333, 0.2104], ["Ga", 0.8333, 0.6667, 0.2104], ["Ga", 0.8333, 0.1667, 0.2104], ["N", 0.1667, 0.6667, 0.2233], ["N", 0.3333, 1.0, 0.2233], ["N", 0.1667, 0.1667, 0.2233], ["N", 0.3333, 0.5, 0.2233], ["N", 0.5, 0.8333, 0.2233], ["N", 0.5, 0.3333, 0.2233], ["N", 0.6667, 0.6667, 0.2233], ["N", 0.8333, 1.0, 0.2233], ["N", 0.6667, 0.1667, 0.2233], ["N", 0.8333, 0.5, 0.2233], ["N", 0.0, 0.8333, 0.2233], ["N", 1.0, 0.3333, 0.2233], ["H", 0.3333, 1.0, 0.244], ["H", 0.1667, 0.1667, 0.244], ["H", 0.3333, 0.5, 0.244], ["H", 0.5, 0.8333, 0.244], ["H", 0.6667, 0.6667, 0.244], ["H", 0.6667, 0.1667, 0.244], ["H", 0.8333, 0.5, 0.244], ["H", 0.0, 0.8333, 0.244], ["H", 1.0, 0.3333, 0.244], ["Nb", 0.5049, 0.0605, 0.7802], ["O", 0.4897, 0.0102, 0.6058], ["O", 0.8702, 0.0507, 0.7733], ["O", 0.8353, 0.6556, 0.6057], ["O", 0.3177, 0.9704, 0.7834], ["Nb", 0.0295, 0.2387, 0.6857], ["Nb", 0.643, 0.1803, 0.9373], ["O", 0.0019, 0.4798, 0.9637], ["O", 0.3313, 0.5819, 0.7088], ["O", 0.2884, 0.0978, 0.8457], ["O", 0.5366, 0.5347, 0.9624], ["O", 0.5637, 0.7135, 0.9195], ["Nb", 0.9902, 0.3477, 0.9392], ["O", 0.1567, 0.0104, 0.9197], ["O", 0.5356, 0.9018, 0.7744], ["O", 0.6862, 0.7493, 0.7811], ["Sr", 0.2955, 0.9493, 0.8853], ["O", 0.152, 0.6547, 0.6565], ["O", 0.0028, 0.7436, 0.9088], ["O", 0.8499, 0.5867, 0.6525], ["O", 0.7046, 0.8959, 0.8273], ["O", 0.0714, 0.1315, 0.6554], ["O", 0.9737, 0.0081, 0.6062], ["O", 0.3735, 0.6941, 0.9627], ["N", 0.7246, 0.4968, 0.7642], ["Nb", 0.3205, 0.9909, 0.6197], ["O", 0.3035, 0.5164, 0.8112], ["O", 0.091, 0.3824, 0.8575], ["O", 0.1583, 0.3305, 0.9596], ["N", 0.9909, 0.5013, 0.6071], ["O", 0.626, 0.6148, 0.6519], ["Nb", 0.6335, 0.1579, 0.8415], ["Nb", 0.1997, 0.1875, 0.937], ["Nb", 0.6669, 0.4936, 0.6234], ["O", 0.0012, 0.1631, 0.9217], ["Nb", 0.6031, 0.5509, 0.779], ["O", 0.5282, 0.4544, 0.8108], ["Nb", 0.503, 0.8518, 0.9412], ["O", 0.3506, 0.0413, 0.6542], ["N", 0.6533, 0.5073, 0.9113], ["Nb", 0.5091, 0.3367, 0.8968], ["N", 0.1481, 0.8206, 0.6088], ["Nb", 0.6924, 0.5341, 0.6845], ["N", 0.997, 0.998, 0.9623], ["N", 0.1736, 0.3163, 0.7468], ["Nb", 0.8473, 0.0069, 0.939], ["O", 0.068, 0.8098, 0.852], ["O", 0.6835, 0.0034, 0.921], ["Nb", 0.3431, 0.4307, 0.721], ["Nb", 0.9773, 0.2334, 0.7569], ["Nb", 0.2734, 0.595, 0.6709], ["N", 0.5211, 0.0105, 0.961], ["Nb", 0.6711, 0.6435, 0.9366], ["O", 0.6743, 0.1002, 0.8059], ["Nb", 0.7318, 0.3597, 0.7428], ["O", 0.7965, 0.7092, 0.6945], ["O", 0.3158, 0.1465, 0.6053], ["N", 0.569, 0.29, 0.8595], ["O", 0.0816, 0.4209, 0.6871], ["N", 0.5123, 0.1838, 0.9133], ["Nb", 0.6987, 0.9242, 0.7921], ["O", 0.804, 0.2167, 0.8588], ["Nb", 0.0195, 0.6396, 0.629], ["O", 0.8374, 0.8469, 0.9217], ["Nb", 0.2786, 0.4768, 0.8488], ["O", 0.3561, 0.6521, 0.6043], ["Nb", 0.0209, 0.8518, 0.9418], ["O", 0.7823, 0.7284, 0.8665], ["O", 0.9338, 0.158, 0.7175], ["O", 0.8318, 0.1617, 0.6047], ["O", 0.139, 0.3084, 0.605], ["O", 0.5159, 0.9953, 0.8571], ["Sr", 0.6789, 0.19, 0.6385], ["O", 0.6676, 0.3451, 0.6036], ["N", 0.8239, 0.2874, 0.915], ["O", 0.84, 0.6908, 0.9613], ["O", 0.3735, 0.3791, 0.8581], ["O", 0.139, 0.8271, 0.964], ["N", 0.0857, 0.4547, 0.909], ["O", 0.8956, 0.5099, 0.8692], ["O", 0.395, 0.8271, 0.9119], ["Sr", 0.136, 0.9621, 0.8107], ["N", 0.6541, 0.8109, 0.6095], ["Sr", 0.3265, 0.5364, 0.9221], ["O", 0.2933, 0.4722, 0.6506], ["Nb", 0.9364, 0.3757, 0.8823], ["O", 0.6848, 0.8564, 0.9636], ["N", 0.4315, 0.4754, 0.7583], ["Nb", 0.5025, 0.6673, 0.6261], ["O", 0.2663, 0.2241, 0.8004], ["O", 0.3132, 0.1853, 0.9642], ["N", 0.5124, 0.4976, 0.6069], ["O", 0.5212, 0.1942, 0.8105], ["O", 0.507, 0.456, 0.7019], ["Nb", 0.9898, 0.1696, 0.6229], ["Nb", 0.921, 0.6963, 0.8738], ["O", 0.4472, 0.7407, 0.6591], ["Sr", 0.6188, 0.8348, 0.8738], ["N", 0.575, 0.1854, 0.7503], ["Nb", 0.2599, 0.3696, 0.784], ["O", 0.2227, 0.2797, 0.6963], ["O", 0.8938, 0.3443, 0.7517], ["O", 0.8904, 0.1946, 0.6562], ["O", 0.3694, 0.6305, 0.869], ["N", 0.3318, 0.3113, 0.9125], ["O", 0.6724, 0.3128, 0.9631], ["Nb", 0.4297, 0.2691, 0.8338], ["O", 0.8417, 0.1621, 0.9631], ["Sr", 0.3404, 0.2735, 0.653], ["Sr", 0.8536, 0.8306, 0.6456], ["O", 0.0621, 0.3074, 0.7913], ["O", 0.742, 0.4178, 0.7062], ["O", 0.6015, 0.3671, 0.6543]]}, "definitions": "The barrier for holes is the channel's valence edge less the insulator's, and that for electrons is the insulator's conduction edge less the channel's. By our own rule, the glass's valence edge passes over one filled level for every 20 anions, which in oxides usually puts it 0.2 to 0.7 eV under the highest, and with nitrogen can put it further. Its conduction edge passes over up to as many empty levels that are spread over fewer than ten atoms.", "run_times": ["r²SCAN and HSE06 on the channel's crystal (4 atoms): 11 s on 16 vCPUs (Intel Xeon).", "melt, quench and vibrations of the glass with PET-MAD, 6 runs (105 atoms): 2,121 to 2,283 s each on 4 vCPUs (AMD EPYC).", "r²SCAN relaxation of the glass in the DFT code, 6 runs (105 atoms): 254 to 890 s each on 16 vCPUs (AMD EPYC).", "levels of the glass in the DFT code, once with HSE06 and twice with dielectric-dependent PBE0, 6 runs (105 atoms): 265 to 1,353 s each on 16 vCPUs (AMD EPYC, Intel Xeon).", "melt and quench of the insulator on the channel with PET-MAD, 10 runs (281 atoms): 829 to 3,522 s each on 16 vCPUs (AMD EPYC, Intel Xeon).", "r²SCAN relaxation of the stack in the DFT code, 10 runs (371 atoms): 486 to 1,485 s each on 16 vCPUs (AMD EPYC, Intel Xeon)."]}